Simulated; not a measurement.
{"formula": "Ca2ZnBiN", "space_group": "P4/mmm", "property": "lattice thermal conductivity", "of": {"temperature_K": 600}, "method": {"name": "the phonons' Boltzmann equation with three-phonon, four-phonon and isotope scattering but none by electrons, and wave-like tunnelling between branches, on forces from r²SCAN", "program": "The DFT code, phono3py 4.13 and FourPhonon 1.3, with our own scripts for the force constants", "known_error": "In our test on six metals, against the lattice's part in published calculations that have the electrons' scattering, three came within 15% and three were about 2 to 4 times too high, and four carbides and nitrides that we checked for their high values were 4 to 9 times too high."}, "notes": ["The crystal is taken as perfectly ordered, and any mixing of its elements on one kind of site, as in a solid solution, would usually lower the conductivity, and greatly if their masses differ widely.", "The conductivity is a mean over directions, for the perfect lattice as it is at 0 K, whether or not that survives to this temperature.", "The force constants were fitted to the forces in 102 randomly displaced supercells, without the long-range forces of Born charges, which need a gap.", "In r²SCAN the crystal has no gap, or one of under 0.1 eV. Heat that electrons carry, which is most of a good metal's, is left out, and so is their scattering of phonons. In our test, InAs, InSb and black phosphorus, whose calculated gaps are under 0.1 eV, came within 13% of their measured conductivities. Cu, TiC and θ-TaN came within 15% of the lattice's part in published calculations that have that scattering, but W was 4 times as high. Al was about 2 to 3.5 times as high as published even without it. TiN, HfN, TaC and NbC, which were checked for their high values, were 4 to 9 times as high as published lattice parts.", "The strongest bonds set the cubic forces' share, which says little of a loosely held atom.", "The carriers' medians are weighted by the heat that each mode carries, and that of the free path needn't be the product of the other two. These medians follow whichever modes still carry the heat, so more scattering can raise them.", "Branches are counted from the lowest at each wavevector.", "The phonons' mesh has 2,535 wavevectors, and a listed mode's share of the heat is that of all its equivalent wavevectors together. The modes nearest Γ also stand for the longer waves that the mesh misses, so their shares, and those of the lowest frequencies, depend on the mesh. The four-phonon rates are sampled at random, so the lifetime and share of a mode that is scattered mostly that way can be far off.", "Tunnelling between branches is in the conductivity, and is left out of the shares of the heat and of the medians.", "The heat capacity and the diffusivity too are the vibrations' alone.", "The supercells' electrons are smeared by 0.2 eV, which weakens any anomaly that comes from the Fermi surface.", "Wavevectors q are in the reciprocal axes of the conventional cell.", "The vibrations are calculated without spin–orbit coupling, which can shift them with such heavy atoms."], "caution": "Some of these results are doubtful; see the notes after them.", "values": {"conductivity_W_per_m_K": 1.9, "conductivity_by_axis_W_per_m_K": {"a": 1.7, "b": 1.7, "c": 2.2}, "isotopically_pure_conductivity_W_per_m_K": 1.9, "conductivity_in_100_nm_grains_W_per_m_K": 1.6, "conductivity_by_axis_within_one_100_nm_grain_W_per_m_K": {"a": 1.5, "b": 1.5, "c": 1.8}, "frequency_below_which_heat_is_carried_in_100_nm_grains_cm-1": {"50%": 65, "90%": 207}, "percent_of_heat_by_the_lowest_three_branches_in_100_nm_grains": 55, "lattice_thermal_diffusivity_mm2_per_s": 0.95, "isochoric_heat_capacity_MJ_per_m3_K": 1.97, "heat_carriers": {"median_free_path_nm": 4.9, "median_speed_km_per_s": 2.0, "median_lifetime_ps": 3.0, "percent_of_heat_capacity_that_carries_half_the_heat": 3.8}, "frequency_below_which_heat_is_carried_cm-1": {"50%": 59, "90%": 197}, "percent_of_heat_by_frequency_cm-1": {"0 to 25": 19, "25 to 50": 21, "50 to 75": 26, "75 to 100": 12, "100 to 125": 1, "125 to 150": 2, "150 to 175": 4, "175 to 200": 6, "200 to 225": 3, "225 to 250": 2, "over 250": 5}, "percent_of_heat_by_branch": {"1": 18, "2": 24, "3": 19, "4": 10, "5": 7, "6": 3, "7 to 15": 19}, "modes_that_carry_the_most_heat": [{"branch": 3, "at": "q = (0, 0, 1/15)", "equivalent_wavevectors": 2, "frequency_cm-1": 24, "speed_km_per_s": 4.3, "lifetime_ps": 49, "percent_of_heat": 3.2}, {"branch": 2, "at": "q = (1/13, 0, 0)", "equivalent_wavevectors": 4, "frequency_cm-1": 16, "speed_km_per_s": 3.0, "lifetime_ps": 51, "percent_of_heat": 3.1}, {"branch": 1, "at": "q = (1/13, 0, 0)", "equivalent_wavevectors": 4, "frequency_cm-1": 13, "speed_km_per_s": 2.4, "lifetime_ps": 83, "percent_of_heat": 3.0}, {"branch": 2, "at": "q = (1/13, 0, 1/15)", "equivalent_wavevectors": 8, "frequency_cm-1": 21, "speed_km_per_s": 2.8, "lifetime_ps": 31, "percent_of_heat": 2.8}, {"branch": 3, "at": "q = (1/13, 0, 1/15)", "equivalent_wavevectors": 8, "frequency_cm-1": 35, "speed_km_per_s": 4.3, "lifetime_ps": 8.7, "percent_of_heat": 1.9}, {"branch": 3, "at": "q = (1/13, 0, 0)", "equivalent_wavevectors": 4, "frequency_cm-1": 22, "speed_km_per_s": 4.1, "lifetime_ps": 15, "percent_of_heat": 1.7}, {"branch": 2, "at": "q = (0, 0, 1/15)", "equivalent_wavevectors": 2, "frequency_cm-1": 17, "speed_km_per_s": 3.0, "lifetime_ps": 40, "percent_of_heat": 1.3}, {"branch": 1, "at": "q = (0, 0, 1/15)", "equivalent_wavevectors": 2, "frequency_cm-1": 17, "speed_km_per_s": 3.0, "lifetime_ps": 40, "percent_of_heat": 1.3}], "heat_capacity_weighted_anharmonic_linewidth_percent_of_frequency": 6.8, "that_linewidth_without_four_phonon_scattering_percent": 4.5, "cubic_forces_at_classical_thermal_displacements_percent_of_harmonic": 28, "four_phonon_percent_of_heat_carrying_phonons_scattering": 26, "tunnelling_percent_of_conductivity": 8}, "structure": {"cell": {"a": 5.033, "c": 4.065}, "sites": [["Ca", "2e", 0, 0.5, 0.5], ["Zn", "1a", 0, 0, 0], ["Bi", "1c", 0.5, 0.5, 0], ["N", "1b", 0, 0, 0.5]], "relaxed_in": "r²SCAN", "starting_structure": "a calculated one from the Alexandria database"}, "ground_state": {"method": "r²SCAN", "program": "dft", "energy_above_hull_meV_per_atom": 59, "magnetic_order": "none"}, "notes_on_the_results": {"notes": ["The conductivity would be 45% higher without four-phonon scattering, and 2% lower in the relaxation-time approximation.", "Our own correction for the longest sound waves, which phono3py's mesh samples poorly, gives 8% of the conductivity.", "The grains' walls are taken to scatter every phonon. The conductivity in grains includes 0.14 W/(m K) of tunnelling, which was calculated again with the walls' scattering added to the modes' widths. The values by axis within one grain include tunnelling.", "Tunnelling isn't calculated again for the mean values without four-phonon scattering and with one isotope of each element, but is held at 0.14 W/(m K).", "By the fitted force constants, the lowest optical mode at Γ is 47 cm⁻¹, moving the atoms mostly perpendicular to c, with 65% of its kinetic energy on Zn and 28% on Bi; and the lowest mode of the waves that double the cell, at A, is 28 cm⁻¹, moving the atoms mostly perpendicular to c, with 53% of its kinetic energy on Bi, 36% on Zn and 10% on Ca. Under 40 cm⁻¹ the fit can be off by tens of cm⁻¹, and can hide a weak instability. A mode can be low because its atoms are heavy, so these shares needn't show which atom is held most loosely.", "At 600 K its phonons are strongly damped. Heat then also shifts their frequencies, which is left out, and can change the value by a third or more.", "A separate calculation of its harmonic spectrum, by frozen waves, found no imaginary mode at its own wavevectors."]}, "run_times": {"this_property": ["Drawing of randomly displaced supercells: 1 s on 4 vCPUs (Intel Xeon).", "r²SCAN single point, 102 runs: from 5 s (20 atoms, 40 k-points) to 55 s (30 atoms, 100 k-points) on 16 vCPUs (AMD EPYC), summing to 27 min.", "r²SCAN single point, 4 runs (20 atoms): from 18 s (3×3×3 k-mesh) to 25 s (36 k-points) on 4 vCPUs (AMD EPYC), summing to 89 s.", "phono3py and FourPhonon, phonon Boltzmann transport with three-phonon scattering and randomly sampled four-phonon processes, after a fit of force constants to given forces (5 atoms, 2,535 three-phonon q-points): 4.3 min on 16 vCPUs (AMD EPYC).", "Together these used 8.4 vCPU-hours."]}}